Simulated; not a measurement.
{"material": "amorphous Bi₅₈W₁₈Nb₁₂Ta₁₂ oxide", "family": "optical oxide films and glasses", "design": {"base": "Bi", "second": "Ta", "second_percent": 12, "third": "Nb", "third_percent": 12, "fourth": "W", "fourth_percent": 18}, "nominal_atomic_percent": {"Bi": 19.27, "Nb": 3.99, "O": 66.78, "Ta": 3.99, "W": 5.98}, "method": "One cell of this glass, which learned potentials quenched from the melt and DFT then relaxed. One cell's values scatter about the glass's. Springs kept the hot anions from pairing. So fast a quench leaves more disorder than a real glass has, and the composition may really crystallise or unmix. VASP then calculated the cells in r²SCAN+rVV10 at one k-point, without spin. A learned potential proposes how the ions follow a strain or a field, and directions in which it slides are pinned. That can leave one cell's modulus a fifth too high. The moduli are Voigt's averages, an upper bound. Neighbours are counted within 1.32 times the cation's usual distance to its three nearest anions, and their means are over the cations. The mean bond length averages each kind of bond's median. The formation energy is from the elements' crystals and molecules, with no correction. The electrons' responses are plain r²SCAN's. The spectrum is of independent electrons on a finer mesh, with the empty bands raised by HSE06's shift. Tauc's line is fitted where α is 30,000 to 200,000 per cm, and no gap is given where it ends well below the cells' lowest transitions. The index is at 633 nm, from ε∞ in a finite field, with that spectrum's dispersion.", "check_against_measurements": {"summary": "Against measurements on dense films and bulk glasses of oxides and oxynitrides, this method's mean error, and its root-mean-square error in a change, were: density 1% low and 5% (45 cases); Young's modulus 18% low and 21% (29 cases); index 1% high and 3% (34 cases); dielectric constant κ 3% low and 37% (76 cases); Tauc gap 13% low and 23% (31 cases, and 1 with no value). Over amorphous materials of all sorts, they were 1% high and 2% for 50 bond lengths, and 1% high and 13% for 53 coordination numbers. No formation energy or thermal conductivity was compared.", "properties": {"density": {"bar": "met", "least_change_taken_as_resolved": "12%"}, "Young's modulus": {"bar": "missed, with an error in a change of 21% (23% among films), against a bar of 11% and 64% for predicting no change", "least_change_taken_as_resolved": "26%"}, "refractive index": {"bar": "missed, with an error in a change of 4.1% among films, against a bar of 3.5% and 19% for predicting no change", "least_change_taken_as_resolved": "7%"}, "dielectric constant κ": {"bar": "missed, with an error in a change of 37% (45% among films), against a bar of 15% and 90% for predicting no change", "least_change_taken_as_resolved": "57%"}, "Tauc gap": {"bar": "missed, with an error in a change of 23%, against a bar of 9% and 39% for predicting no change", "least_change_taken_as_resolved": "26%"}, "mean bond length": {"bar": "missed, with an error in a change of 2.7% among films, against a bar of 2% and 22% for predicting no change", "least_change_taken_as_resolved": "4%"}, "mean coordination number": {"bar": "missed, with an error in a change of 13% (15% among films), against a bar of 10% and 69% for predicting no change", "least_change_taken_as_resolved": "17%"}}}, "atoms_in_the_cell": {"Bi": 18, "Nb": 4, "O": 65, "Ta": 4, "W": 6}, "density_g_per_cm3": 7.87, "youngs_modulus_gpa": 55.02, "mean_coordination": 5.75, "mean_bond_length_angstrom": 2.168, "formation_energy_ev_per_atom": -2.086, "bulk_modulus_gpa": 52.29, "shear_modulus_gpa": 20.768, "failures": [], "structure_from_the_learned_potential": {"cubic_cell_side_angstrom": 11.469, "positions_angstrom": {"Bi": [[11.438, 5.299, 3.349], [5.275, 5.137, 6.558], [2.103, 1.208, 8.906], [3.711, 5.753, 3.016], [10.139, 2.433, 1.441], [4.367, 9.91, 10.582], [8.621, 3.294, 9.331], [1.535, 9.006, 8.818], [8.007, 9.347, 8.097], [10.65, 5.688, 11.132], [1.82, 9.291, 4.128], [3.618, 0.392, 5.685], [10.605, 0.065, 6.577], [10.282, 9.062, 1.643], [2.914, 5.93, 9.678], [1.675, 0.082, 0.896], [2.053, 3.589, 0.403], [7.261, 0.46, 5.25]], "Nb": [[5.024, 1.657, 1.663], [1.947, 2.383, 3.832], [7.186, 10.842, 2.122], [7.132, 3.908, 3.616]], "O": [[1.44, 6.832, 8.208], [3.515, 8.526, 9.193], [9.413, 0.87, 4.847], [1.015, 4.876, 10.455], [1.004, 9.373, 1.905], [7.995, 6.815, 0.582], [5.347, 3.371, 7.939], [9.105, 9.705, 10.034], [7.329, 5.705, 3.156], [1.09, 7.964, 10.737], [7.518, 10.136, 4.035], [5.536, 4.181, 4.621], [9.695, 3.696, 11.088], [6.495, 0.582, 0.854], [7.975, 5.338, 9.915], [11.276, 4.274, 1.417], [9.143, 3.419, 3.131], [3.987, 9.694, 4.672], [9.652, 4.688, 5.653], [6.417, 7.742, 9.817], [2.448, 10.862, 10.107], [4.614, 2.781, 0.253], [5.554, 7.754, 3.618], [0.023, 0.124, 8.88], [3.411, 5.921, 5.209], [4.415, 1.292, 9.395], [11.016, 10.907, 11.454], [6.162, 0.703, 3.348], [9.262, 7.636, 7.995], [1.768, 8.084, 5.994], [6.445, 3.129, 2.151], [0.019, 6.894, 1.565], [2.143, 0.382, 4.096], [8.963, 10.989, 1.816], [0.766, 5.421, 5.807], [6.573, 9.192, 1.477], [2.71, 6.056, 0.911], [5.942, 10.188, 6.362], [0.898, 1.805, 2.123], [10.551, 9.356, 3.805], [1.349, 1.763, 10.944], [4.766, 7.693, 6.527], [3.362, 8.864, 0.606], [9.087, 11.402, 8.119], [1.959, 4.447, 3.23], [7.267, 7.998, 5.554], [7.646, 5.508, 7.181], [8.558, 7.988, 2.894], [0.033, 3.031, 4.262], [3.27, 5.306, 7.59], [10.196, 5.122, 8.271], [9.143, 1.247, 10.512], [2.56, 2.449, 5.56], [7.772, 2.854, 5.184], [2.373, 7.465, 3.07], [3.22, 3.673, 9.827], [3.915, 0.248, 1.125], [5.356, 5.116, 10.129], [9.869, 7.174, 5.513], [6.742, 2.766, 10.227], [5.599, 6.513, 0.929], [2.35, 11.167, 7.15], [10.408, 2.223, 6.841], [3.652, 2.4, 2.88], [9.081, 9.862, 6.189]], "Ta": [[1.864, 7.767, 1.009], [9.004, 8.635, 4.701], [6.839, 7.325, 2.165], [9.794, 2.861, 5.172]], "W": [[5.521, 8.718, 5.358], [10.027, 11.283, 9.983], [9.314, 6.03, 7.044], [6.671, 6.281, 10.738], [2.073, 6.345, 6.45], [5.015, 2.969, 9.683]]}}, "structure_relaxed_by_dft": {"cubic_cell_side_angstrom": 11.388, "positions_angstrom": {"Bi": [[11.375, 5.363, 3.282], [5.251, 5.118, 6.496], [2.06, 1.248, 8.871], [3.719, 5.696, 3.025], [10.092, 2.397, 1.4], [4.39, 9.938, 10.574], [8.603, 3.228, 9.214], [1.589, 9.023, 8.704], [7.872, 9.247, 8.106], [10.564, 5.681, 10.976], [1.721, 9.267, 4.105], [3.605, 0.336, 5.665], [10.522, 0.042, 6.568], [10.201, 9.01, 1.594], [2.913, 5.931, 9.641], [1.673, 0.088, 0.903], [2.015, 3.596, 0.434], [7.205, 0.441, 5.246]], "Nb": [[4.999, 1.675, 1.624], [1.898, 2.373, 3.854], [7.128, 10.783, 2.089], [7.095, 3.875, 3.553]], "O": [[1.411, 6.773, 8.174], [3.546, 8.487, 9.154], [9.339, 0.851, 4.801], [1.019, 4.854, 10.345], [1.018, 9.347, 1.9], [7.963, 6.804, 0.524], [5.298, 3.306, 7.819], [8.948, 9.632, 10.089], [7.339, 5.664, 3.094], [1.088, 7.934, 10.688], [7.379, 10.013, 4.016], [5.474, 4.174, 4.501], [9.67, 3.672, 10.973], [6.48, 0.567, 0.793], [7.964, 5.289, 9.827], [11.219, 4.277, 1.388], [9.116, 3.377, 3.147], [3.975, 9.631, 4.584], [9.584, 4.672, 5.626], [6.417, 7.716, 9.664], [2.412, 10.789, 10.062], [4.588, 2.811, 0.224], [5.48, 7.635, 3.56], [0.009, 0.063, 8.841], [3.396, 5.854, 5.18], [4.371, 1.243, 9.311], [10.953, 10.822, 0.035], [6.129, 0.712, 3.303], [9.221, 7.602, 7.997], [1.816, 8.085, 6.019], [6.457, 3.092, 2.059], [11.369, 6.89, 1.563], [2.074, 0.35, 4.098], [8.919, 10.947, 1.866], [0.729, 5.44, 5.747], [6.514, 9.12, 1.43], [2.686, 6.002, 0.886], [5.894, 10.091, 6.348], [0.861, 1.811, 2.128], [10.507, 9.29, 3.797], [1.253, 1.769, 10.873], [4.702, 7.626, 6.473], [3.406, 8.794, 0.669], [8.994, 11.271, 8.136], [1.948, 4.375, 3.211], [7.204, 7.869, 5.502], [7.606, 5.47, 7.171], [8.516, 7.94, 2.85], [0.064, 2.938, 4.351], [3.276, 5.294, 7.549], [10.169, 5.064, 8.244], [9.073, 1.244, 10.479], [2.621, 2.409, 5.546], [7.676, 2.842, 5.165], [2.245, 7.345, 3.087], [3.183, 3.629, 9.725], [3.952, 0.218, 0.98], [5.34, 5.076, 9.966], [9.809, 7.16, 5.506], [6.702, 2.727, 10.114], [5.579, 6.415, 0.869], [2.298, 11.037, 7.137], [10.231, 2.184, 6.867], [3.614, 2.314, 2.811], [8.923, 9.839, 6.138]], "Ta": [[1.885, 7.734, 1.01], [8.922, 8.594, 4.665], [6.797, 7.273, 2.109], [9.694, 2.842, 5.153]], "W": [[5.478, 8.642, 5.295], [9.923, 11.172, 9.956], [9.275, 5.996, 7.025], [6.649, 6.244, 10.602], [2.056, 6.327, 6.43], [4.97, 2.945, 9.575]]}}, "run_times": ["melt and quench on the learned potential PET-MAD-S 1.6 (with VASP's single points, to correct its pressure), 6 runs (97 to 102 atoms): 7,052 to 8,454 s each on 4 vCPUs (AMD EPYC).", "r²SCAN+rVV10 relaxation in VASP, 6 runs (97 to 102 atoms): 457 to 2,827 s each on 16 vCPUs (AMD EPYC, Intel Xeon).", "r²SCAN response to a field in VASP, 2 runs (102 atoms): 2,267 to 8,004 s each on 16 vCPUs (AMD EPYC).", "r²SCAN response to a field in VASP (again, by damped steps, as the Born charges had missed their sum rule) (102 atoms): 5,253 s on 16 vCPUs (AMD EPYC).", "r²SCAN+rVV10 force constants in VASP (102 atoms): 822 s on 16 vCPUs (AMD EPYC).", "r²SCAN+rVV10 elastic constants in VASP, 4 runs (97 to 102 atoms): 723 to 1,968 s each on 16 vCPUs (AMD EPYC, Intel Xeon).", "HSE06 levels in VASP, 4 runs (97 to 102 atoms): 267 to 430 s each on 16 vCPUs (AMD EPYC, Intel Xeon).", "r²SCAN optical spectrum in VASP, 4 runs (97 to 102 atoms): 733 to 1,125 s each on 16 vCPUs (AMD EPYC).", "r²SCAN response to a field in VASP, with no result, 2 runs: 6,127 to 8,034 s each on 16 vCPUs (AMD EPYC).", "r²SCAN+rVV10 elastic constants in VASP, with no result: 1,253 s on 16 vCPUs (AMD EPYC).", "r²SCAN response to a field in VASP (again, by damped steps, as the Born charges had missed their sum rule), with no result: 4,480 s on 16 vCPUs (AMD EPYC)."]}